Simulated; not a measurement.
{"formula": "Co2InBr8", "space_group": "C2/m", "property": "a calculation that gave no result", "of": {"calculation": "a fit to the energies of spin orders", "settings": {"transition": "Néel"}}, "method": {"name": "a fit to the energies of spin orders, for the crystal as relaxed in r²SCAN+U+rVV10 (U = 2.3 eV on Co)", "program": "The DFT code for the ground state"}, "notes": ["The remaining notes are on the crystal's structure and ground state.", "In our tests on five chlorides and bromides, the gap in r²SCAN with a U was up to 1.5 eV too narrow.", "r²SCAN+U+rVV10 can choose the wrong magnetic order, or give one to a crystal that really has none."], "caution": "The crystal's structure or ground state is in some doubt; see the notes after the results.", "structure": {"cell": {"a": 13.932, "b": 7.251, "c": 6.431, "beta": 92.6}, "sites": [["Co", "4i", 0.169, 0, 0.609], ["In", "2a", 0, 0, 0], ["Br", "4i", 0.1723, 0, 0.2376], ["Br", "4i", 0.3298, 0, 0.7265], ["Br", "8j", 0.0773, 0.2502, 0.756]], "relaxed_in": "r²SCAN+U+rVV10 (U = 2.3 eV on Co)", "starting_structure": "a calculated one from the Alexandria database"}, "ground_state": {"method": "r²SCAN+U+rVV10", "program": "dft", "energy_above_hull_meV_per_atom": 117, "magnetic_order": "antiferromagnetic"}, "notes_on_the_results": {"notes": ["The script that sets up and analyses its runs stopped with an error, which tells nothing about the crystal or the program.", "The remaining notes are on the crystal's structure and ground state.", "The crystal's relaxation moved far from the starting structure.", "In its magnetic order, a distortion strains the crystal by up to 0.7% and shifts atoms by up to 0.06 Å, which is averaged out in the structure that is given."]}, "run_times": {"this_calculation": ["r²SCAN+U+rVV10 single point, 19 runs (spin-polarised): from 10 s to 64 s (both of those: 22 atoms, 36 k-points) on 16 vCPUs, summing to 9.0 min.", "UppASD, classical Heisenberg Monte Carlo temperature scan with the model's ground state, unfinished (4 spins and 8 couplings per cell, supercells of some thousands of spins): 3.2 min on 16 vCPUs (AMD EPYC).", "Together these used 3.2 vCPU-hours."]}}